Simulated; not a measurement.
{"formula": "Sr4Se3S", "space_group": "P4/mmm", "property": "spin–orbit splittings at the band edges", "method": {"name": "r²SCAN with spin–orbit coupling", "program": "dft", "known_error": "In our tests on 11 semiconductors with no atom heavier than tellurium, r²SCAN's split-off energies were typically 5% under the measured ones (in Carrier and Wei, arXiv:cond-mat/0403409), while its gaps are usually too narrow, and its spin splittings have had only one test against measurement (Sakano et al., arXiv:1205.3005)."}, "notes": ["The bands, and so the gap, were made self-consistent with spin–orbit coupling, with no atom moved.", "The crystal has an inversion, which with time reversal keeps every level twofold, so no band's spins are split.", "The remaining notes are on the crystal's structure and ground state.", "The gap in r²SCAN+rVV10 is typically 20 to 30% too narrow, by our tests."], "values": {"r²SCAN_gap_without_the_coupling_eV": 2.65, "r²SCAN_gap_with_the_coupling_eV": 2.53, "valence_top_at": "Γ", "conduction_bottom_at": "Γ", "valence_split_off_energy_eV": 0.35, "valence_spin_splitting_meV": 0, "valence_spin_splitting_coefficient_α_eV_Å": 0, "conduction_spin_splitting_meV": 0, "conduction_spin_splitting_coefficient_α_eV_Å": 0}, "structure": {"cell": {"a": 4.377, "c": 12.371}, "sites": [["Sr", "1a", 0, 0, 0], ["Sr", "1b", 0, 0, 0.5], ["Sr", "2h", 0.5, 0.5, 0.2549], ["Se", "1c", 0.5, 0.5, 0], ["Se", "2g", 0, 0, 0.2516], ["S", "1d", 0.5, 0.5, 0.5]], "relaxed_in": "r²SCAN+rVV10", "starting_structure": "a calculated one from the Open Quantum Materials Database"}, "ground_state": {"method": "r²SCAN+rVV10", "program": "dft", "energy_above_hull_meV_per_atom": 8, "magnetic_order": "none"}, "notes_on_the_results": {"notes": ["Without the coupling, the valence edge at Γ has three levels within 40 meV. With it, the second pair of levels there lies 40 meV lower than the first, and the third 374 meV lower. That fits one threefold level which the crystal field has split, with a split-off energy of 352 meV, though the levels' orbitals weren't examined.", "Without the coupling, the conduction edge isn't a threefold level that lies clear of the other bands, so it gets no split-off energy."]}, "run_times": {"this_property": ["r²SCAN single point, 2 runs (8 atoms): 12 s (36 k-points) and 19 s (144 k-points) on 4 vCPUs (Intel Xeon).", "r²SCAN single point with band energies, 2 runs (8 atoms, 36 k-points): 10 s (bands at 8 k-points) and 16 s (bands at 40 k-points) on 4 vCPUs (Intel Xeon).", "r²SCAN+SOC single point with band energies (8 atoms, 36 k-points, with a search for the band edges over many further k-points): 17 s on 16 vCPUs (Intel Xeon).", "Together these used 8.3 vCPU-minutes."]}}